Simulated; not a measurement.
{"formula": "Al2O3", "space_group": "C2/m", "property": "point defect", "of": {"defect": "interstitial Al"}, "method": {"name": "HSE06 supercell at one k-point, with the atoms relaxed from where r²SCAN left them after a search in PBEsol, and corrected for its size, with r²SCAN's changes of energy in a larger supercell of 190 atoms", "program": "VASP 6.6.1, with our DFT code for the band gap and the permittivities, and pydefect 0.10.1 for the correction", "known_error": "This sort of defect wasn't checked systematically, but donors' levels deeper than 0.1 eV were 0.3 eV from measured ones on average, and anion vacancies' 0.5 eV; those tests had no larger supercell and no relaxation in the hybrid."}, "notes": ["Charges from +3 to +1 were calculated, in a supercell of 100 atoms whose images lie 10.2 Å apart. There, at one mean-value k-point, away from Γ, VASP relaxed 22 defect structures with PBEsol, and then, with r²SCAN, the best at each charge that the defect held. A relaxation stops, often at its first step in the second functional, once it is predicted to gain under 4 meV more in the first or 8 meV in the second, and that gain is counted. One that runs out of steps may have up to 50 meV left. The size correction (after Kumagai and Oba) uses a static permittivity of 8.0 to 8.5 by axis.", "Each charge's spin was chosen at a k-point that splits degenerate levels, and in PBEsol unless another came close there, so a higher one may be the true one. Only its likeliest places were calculated, so a lower one may have been missed. Only the nearest neighbours are listed, so longer bonds may be left out.", "The remaining notes are on the crystal's structure and ground state.", "A real form can lie above another if it is made at high pressure or temperature. DFT can also misrank two forms, as r²SCAN puts rutile above anatase, and hcp Co above bcc.", "The gap in r²SCAN is typically 20 to 30% too narrow, by our tests."], "caution": "Some of these results are doubtful; see the notes after them.", "structure": {"cell": {"a": 11.809, "b": 2.91, "c": 5.62, "beta": 104.05}, "sites": [["Al", "4i", 0.0904, 0, 0.2957], ["Al", "4i", 0.342, 0, 0.1828], ["O", "4i", 0.1606, 0, 0.6089], ["O", "4i", 0.1735, 0, 0.067], ["O", "4i", 0.4952, 0, 0.7573]], "relaxed_in": "r²SCAN", "starting_structure": "a measured one from the Crystallography Open Database"}, "values": {"host_band_gap_eV": 6.58, "stable_charges": null, "transition_levels": [{"charges": "+3/+1", "above_valence_band_eV": 4.49, "below_conduction_band_eV": 2.1}, {"charges": "+1/0", "above_valence_band_eV": null, "below_conduction_band_eV": null}]}, "ground_state": {"method": "r²SCAN", "program": "our DFT code", "energy_above_hull_meV_per_atom": 21, "magnetic_order": "none"}, "notes_on_the_results": {"notes": ["VASP then relaxed the perfect cell and three of the defect's structures in HSE06, on the same lattice. The perfect cell's atoms hardly moved. The valence-band top is the perfect cell's highest level, moved by r²SCAN's step from its k-point to the true top. The gap of 6.58 eV is HSE06's by our DFT code on r²SCAN's structure, plus the 0.02 eV by which relaxing widened it at the cell's k-point.", "The study in r²SCAN has these doubts. No charge more negative than +1 was calculated. The defect may rearrange again to take more carriers, so which of those are stable isn't known. The hybrid started only from its structures, so a level beside a charge of 0 isn't settled here either.", "With r²SCAN, VASP also relaxed the states that are stable or nearly so in a larger supercell, of 190 atoms whose images lie 12.9 Å apart, and corrected them likewise. That changed their energies by +0.29 eV at +3, +0.02 eV at +2 and −0.01 eV at +1. HSE06 wasn't run in that cell, and its energies at those charges are given the same changes. A still larger cell might move a level by up to as much again, either way.", "As the Fermi level rises through the gap, the defect's charge seems to go from +3 to +1, then 0. (+3/+1) lies 4.49 eV above the valence-band top and 2.10 eV below the conduction-band bottom. It takes more than one electron at once (negative U), and there the charge +2 lies 0.14 eV higher. (+1/0) is shallow: no supercell had that charge, and a hydrogen-like model with a calculated band mass of 0.39 free-electron masses binds it by roughly 0.077 eV. No negative state was found to be stable in the gap.", "Counting from the valence-band top, the study from r²SCAN's energies, in HSE06's gap of 6.56 eV on r²SCAN's structure, has (+3/+1) at 4.57 eV; (+1/0) shallow, about 0.077 eV from the conduction-band bottom by a hydrogen-like model. Not all of that study's levels are settled.", "At a charge of +3, it has 6 O at 1.83 to 1.88 Å, and 2 Al atoms have moved 1.0 Å away from it. At a charge of +1, it has 4 O at 1.78 to 1.98 Å.", "The defect's own relaxation in HSE06 gained 0.01 eV at +3, 0.02 eV at +2 and 0.02 eV at +1.", "The following capture's numbers are only for information, and aren't settled, since one of its two states isn't counted as stable. At a charge of +1 the defect can capture a hole from the valence-band top, which frees 4.35 eV. The atoms then move, by 1.6 amu^½ Å in mass-weighted distance, and give 1.77 eV to phonons, so the emission peaks at 2.58 eV. Of that relaxation, 0.44 eV is the correction for the cell's size, mostly for the ions' polarisation beyond it. The motion and its forces are only those within the cell. By the forces that set off that motion, the phonons' mean energy is 90 meV, and so the Huang–Rhys factor is 20. That makes the band 0.94 eV wide at half its height in the cold, and 0.97 eV at 300 K. The two states' parabolas cross 0.94 eV up, which is the classical barrier to capture without light. Any error in HSE06's gap passes into these energies. This capture is at the level (+2/+1), 4.35 eV above the valence-band top and 2.23 eV below the conduction-band bottom. That isn't among the levels above, since the state at a charge of +2 misses being stable by 0.14 eV where it comes nearest. In that state, with one unpaired electron and 48% of the atoms' spin on one Al and two O, it has 4 O at 1.75 to 1.87 Å.", "No run was made at a charge of 0, so a deeper state there isn't ruled out. No run was made at a negative charge, since the search stops where PBEsol shows no level of the defect's own for more electrons, so such a state isn't ruled out. No search was made for a distortion that traps its electron on the host's atoms, and one so light is taken to stay free.", "HSE06 often makes so wide a gap too narrow, by a few tenths of an eV or, in the widest, by over 2 eV, so levels may lie further from one edge or both than is given, and one just inside the true gap may be missed.", "The remaining notes are on the crystal's structure and ground state.", "The crystal lies 21 meV per atom above another structure of this formula, a measured one (COD 2300448) in space group R-3c."]}, "run_times": {"this_property": ["Our DFT code, r²SCAN single point (10 atoms, 96 k-points): 4 s on 4 vCPUs (AMD EPYC 9R45).", "Our DFT code, HSE06 single point with band energies (10 atoms, 80 k-points, bands at 3 k-points): 26 s on 16 vCPUs (AMD EPYC).", "Our DFT code, r²SCAN single point with band energies (10 atoms, 200 k-points, bands at 4 k-points): 7 s on 4 vCPUs (AMD EPYC).", "Our DFT code, r²SCAN DFPT Γ-point phonons, permittivity and Born charges with their ground state (10 atoms, 96 k-points, further k-points of its own for the field's response): 26 s on 4 vCPUs (Intel Xeon 6975P-C).", "pydefect, finite-size charge corrections, 34 runs: 2 to 3 s each on 4 vCPUs, summing to 72 s.", "Its runs, timed or not, include those on the perfect crystal, and the semilocal search for the defect's structures."]}}